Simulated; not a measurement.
{"formula": "Li4BiGaO6", "space_group": "C2", "property": "electric field gradients and quadrupole couplings", "method": {"name": "r²SCAN", "program": "dft", "known_error": "In our tests on 74 crystals, 83 quadrupole couplings of various elements lay typically 10% from the measured ones, and within 25% four times in five, though small ones can be far off."}, "notes": ["The gradients are for atoms at rest. Vzz is the tensor's principal value of largest size. A coupling is the size of eQVzz/h, for the isotope's tabulated quadrupole moment Q (Stone, IAEA, INDC(NDS)-0833, 2021, and for Bi arXiv:2503.19488). A site's number counts its element's sites in the structure's order. The gradients are calculated with harder PAW data than usual, which can change the gradients at elements other than Bi by about a tenth.", "Spin–orbit coupling is left out, which can move the gradients at and beside Bi. In our tests it moved some heavy elements' by next to nothing, and Bi's in Bi₂Se₃ by over half.", "The remaining notes are on the crystal's structure and ground state.", "The gap in r²SCAN is typically 20 to 30% too narrow, by our tests."], "caution": "Some of these results are doubtful; see the notes after them.", "values": {"sites": {"Li1": {"Vzz_1e21_V_per_m2": 0.047, "asymmetry": 0.65, "isotope": "7Li", "quadrupole_coupling_size_MHz": 0.045, "highest_NQR_line_MHz": 0.024}, "Li2": {"Vzz_1e21_V_per_m2": 0.07, "asymmetry": 0.41, "isotope": "7Li", "quadrupole_coupling_size_MHz": 0.067, "highest_NQR_line_MHz": 0.035}, "Li3": {"Vzz_1e21_V_per_m2": -0.113, "asymmetry": 0.05, "isotope": "7Li", "quadrupole_coupling_size_MHz": 0.109, "highest_NQR_line_MHz": 0.055}, "Li4": {"Vzz_1e21_V_per_m2": -0.018, "asymmetry": 0.58, "isotope": "7Li", "quadrupole_coupling_size_MHz": 0.018, "highest_NQR_line_MHz": 0.009}, "Bi": {"Vzz_1e21_V_per_m2": 7.9, "asymmetry": 0.75, "Vzz_axis": "at 69° to its shortest bond (to O)", "isotope": "209Bi", "quadrupole_coupling_size_MHz": 80.6, "highest_NQR_line_MHz": 12.8}, "Ga": {"Vzz_1e21_V_per_m2": 0.64, "asymmetry": 0.8, "isotope": "69Ga", "quadrupole_coupling_size_MHz": 2.63, "highest_NQR_line_MHz": 1.45}, "O1": {"Vzz_1e21_V_per_m2": 7.25, "asymmetry": 0.87, "isotope": "17O", "quadrupole_coupling_size_MHz": 4.49, "highest_NQR_line_MHz": 1.21}, "O2": {"Vzz_1e21_V_per_m2": 7.18, "asymmetry": 0.83, "isotope": "17O", "quadrupole_coupling_size_MHz": 4.44, "highest_NQR_line_MHz": 1.21}, "O3": {"Vzz_1e21_V_per_m2": 7.94, "asymmetry": 0.75, "isotope": "17O", "quadrupole_coupling_size_MHz": 4.91, "highest_NQR_line_MHz": 1.35}}}, "structure": {"cell": {"a": 5.221, "b": 9.092, "c": 5.181, "beta": 109}, "sites": [["Li", "2a", 0, 0, 0], ["Li", "2a", 0, 0.3188, 0], ["Li", "2a", 0, 0.6851, 0], ["Li", "2b", 0, 0.1646, 0.5], ["Bi", "2b", 0, 0.4986, 0.5], ["Ga", "2b", 0, 0.8321, 0.5], ["O", "4c", 0.2254, 0.6715, 0.7366], ["O", "4c", 0.2387, 0.8371, 0.2661], ["O", "4c", 0.2416, 0.9851, 0.7335]], "relaxed_in": "r²SCAN", "starting_structure": "a calculated one from the Open Quantum Materials Database"}, "ground_state": {"method": "r²SCAN", "program": "dft", "energy_above_hull_meV_per_atom": 9, "magnetic_order": "none"}, "notes_on_the_results": {"notes": ["By Löwdin's projections, Bi's p orbital along the axis of Vzz holds 0.60 electrons, and the two across it 0.58 each on average. These counts move charge from anions to cations, so they compare only between sites with like neighbours, and to about 0.03 electron. In our tests an imbalance of under 0.2 electron followed the gradient poorly.", "Where the asymmetry is near 1, Vzz's sign and axis say little."]}, "run_times": {"this_property": ["r²SCAN single point with electric field gradients (12 atoms, 288 k-points, 800 eV cutoff): 84 s on 4 vCPUs (Intel Xeon).", "r²SCAN single point (12 atoms, 288 k-points): 42 s on 4 vCPUs (Intel Xeon).", "Together these used 8.4 vCPU-minutes."]}}